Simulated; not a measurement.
{"formula": "C15H12N4O2", "space_group": "P-1", "property": "orbital make-up of the electronic states", "method": {"name": "r²SCAN+rVV10, with Löwdin's projections of the states", "program": "our DFT code", "known_error": "In our tests on 61 crystals, our DFT code and VASP agreed within 0.05 eV on a centre and 1 point on a share nine times in ten, but another choice of orbitals often changes a share by 10 to 60% of itself, and typically moves a centre by 0.1 eV, or by 0.3 for an early metal's d and 0.7 for a metal's p."}, "notes": ["Our DFT code projects the states on free atoms' orbitals, made orthogonal by Löwdin's method, and our own script averages over energy, so counts and shares are approximate.", "A shell's centre is the mean energy of the middle 80% of its filled states, over all its element's atoms, and its marks are the means around their 10% and 90% points. Its count includes its share of the bonds, so a formally empty shell has one too.", "What a shell has below the lowest energy that is counted, as in the 2s bands of N, O and F, is left out, so its count can be short.", "Energies are from the valence-band top, and states are counted down to −12 eV. A shell may have gaps between its marks, so its centre is a mean and needn't be a level. Weight in a distant band can pull a mark far out, and the centre too.", "The shares of the highest filled and the lowest empty state are means over any states that are degenerate with them. Those within 0.3 eV can differ, since a flatter band nearby can outweigh that state.", "The rest of the states lies in shells that aren't named, such as most elements' outer s, or in no orbital, as between the atoms.", "The remaining notes are on the crystal's structure and ground state.", "In a crystal of molecules, the gap in r²SCAN+rVV10 was typically 35 to 45% narrower than by G₀W₀ in our tests."], "structure": {"cell": {"a": 6.923, "b": 9.415, "c": 9.834, "alpha": 82.93, "beta": 71.44, "gamma": 86.71}, "sites": [["C", "2i", 0.0146, 0.0277, 0.2856], ["C", "2i", 0.0308, 0.1262, 0.6962], ["C", "2i", 0.0188, 0.7774, 0.1978], ["C", "2i", 0.0597, 0.3567, 0.7327], ["C", "2i", 0.0618, 0.4931, 0.7744], ["C", "2i", 0.1556, 0.6023, 0.672], ["C", "2i", 0.2458, 0.4364, 0.4892], ["C", "2i", 0.2474, 0.5751, 0.5289], ["C", "2i", 0.356, 0.6611, 0.3991], ["C", "2i", 0.3812, 0.3115, 0.2614], ["C", "2i", 0.4085, 0.805, 0.3674], ["C", "2i", 0.4142, 0.5698, 0.2886], ["C", "2i", 0.4285, 0.2369, 0.8821], ["C", "2i", 0.4772, 0.3811, 0.8529], ["C", "2i", 0.4844, 0.145, 0.7736], ["H", "2i", 0.0079, 0.4907, 0.1137], ["H", "2i", 0.0336, 0.9303, 0.6102], ["H", "2i", 0.0614, 0.9139, 0.787], ["H", "2i", 0.1601, 0.7077, 0.7038], ["H", "2i", 0.1776, 0.0435, 0.2344], ["H", "2i", 0.2778, 0.3206, 0.1966], ["H", "2i", 0.3425, 0.1938, 0.9906], ["H", "2i", 0.3511, 0.2129, 0.3337], ["H", "2i", 0.3666, 0.8765, 0.4513], ["H", "2i", 0.4274, 0.4526, 0.9362], ["H", "2i", 0.4397, 0.0342, 0.8019], ["H", "2i", 0.4614, 0.6886, 0.8097], ["O", "2i", 0.137, 0.7108, 0.9719], ["O", "2i", 0.1944, 0.9273, 0.0048], ["N", "2i", 0.1341, 0.191, 0.5682], ["N", "2i", 0.1217, 0.8072, 0.0517], ["N", "2i", 0.1512, 0.3305, 0.5907], ["N", "2i", 0.3472, 0.4316, 0.3465]], "relaxed_in": "r²SCAN+rVV10", "starting_structure": "a measured one from the Crystallography Open Database"}, "values": {"filled_shells": {"C 2p": {"electrons_per_atom": 2.7, "centre_eV": -5.28, "lower_mark_eV": -9.5, "upper_mark_eV": -1.4}, "H 1s": {"electrons_per_atom": 0.7, "centre_eV": -5.82, "lower_mark_eV": -9.8, "upper_mark_eV": -3.4}, "O 2p": {"electrons_per_atom": 4.4, "centre_eV": -3.62, "lower_mark_eV": -8.5, "upper_mark_eV": -1.5}, "N 2p": {"electrons_per_atom": 2.8, "centre_eV": -6.03, "lower_mark_eV": -9.9, "upper_mark_eV": -1.5}}, "shares_within_0.3_eV_of_the_valence_band_top_percent": {"C 2p": 71, "N 2p": 19, "O 2p": 8, "H 1s": 1, "the rest": 1}, "shares_within_0.3_eV_of_the_conduction_band_bottom_percent": {"O 2p": 35, "C 2p": 33, "N 2p": 29, "H 1s": 1, "the rest": 3}, "shares_of_the_highest_filled_state_percent": {"C 2p": 72, "N 2p": 21, "O 2p": 4, "H 1s": 2, "the rest": 1}, "shares_of_the_lowest_empty_state_percent": {"C 2p": 35, "O 2p": 34, "N 2p": 26, "H 1s": 1, "the rest": 3}}, "ground_state": {"method": "r²SCAN+rVV10", "program": "our DFT code", "energy_above_hull_meV_per_atom": 304, "magnetic_order": "none"}, "notes_on_the_results": {"notes": ["The remaining notes are on the crystal's structure and ground state.", "Its volume ends 7% smaller than in the measured structure from which it began. The calculation leaves out thermal and zero-point expansion."]}, "run_times": {"this_property": ["Our DFT code, r²SCAN+rVV10 single point with density of states (66 atoms, 36 k-points, 324-point k-mesh for the density of states): 3.6 min on 16 vCPUs (Intel Xeon)."]}}